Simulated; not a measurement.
{"formula": "Cs2NpV3F12", "space_group": "R-3m", "property": "band gap", "method": {"name": "HSE06, without phonons or spin–orbit coupling", "program": "dft"}, "notes": ["HSE06 exaggerates a metal's splitting of the spins, and can make a half-metal of one that really has no such gap, or no moments.", "The calculation keeps the crystal's symmetry, so it could miss a gap that needs orbitals or charges to order, or atoms to pair.", "The remaining notes are on the crystal's structure and ground state.", "A partly filled 5f shell has several states in r²SCAN, and a calculation can end in one that is up to 0.1 eV per atom above the lowest, with another gap and another ranking of the magnetic orders.", "The ground state's moments on neptunium are the spins alone, without the orbital moments that spin–orbit coupling brings. The real moments on neptunium, and their order, may be quite different, or they may vanish.", "r²SCAN puts the filled 5f levels of neptunium too high and the empty ones too low, which can close a gap, and then makes its magnetic order unreliable.", "r²SCAN+U can choose the wrong magnetic order, or give one to a crystal that really has none."], "caution": "Some of these results are doubtful; see the notes after them.", "values": {"band_gap_eV": 0.0, "gap_of_one_spin_eV": 9.06, "sizes_of_the_largest_moments_within_atomic_spheres_μB": {"Np": 3.51, "V": 2.02}}, "structure": {"cell": {"a": 7.683, "c": 17.563}, "sites": [["Cs", "6c", 0, 0, 0.3897], ["Np", "3a", 0, 0, 0], ["V", "9d", 0.5, 0, 0.5], ["F", "18h", 0.1227, 0.8773, 0.1523], ["F", "18h", 0.1657, 0.8343, 0.9494]], "relaxed_in": "r²SCAN+U (U = 1 eV on V)", "starting_structure": "a calculated one from the Alexandria database"}, "ground_state": {"method": "r²SCAN+U", "program": "dft", "energy_above_hull_meV_per_atom": 49, "band_gap_eV": 0.0, "band_gap_with_spin_orbit_eV": 0.0, "magnetic_order": "ferromagnetic", "kind_of_order_is_decided_in_this_method": false}, "notes_on_the_results": {"notes": ["The bands touch, cross or nearly do, so any gap is under 0.05 eV.", "The band edges aren't followed once the gap has closed, so how far the bands overlap or have crossed is unknown.", "It is a half-metal in HSE06: the minority spin has a gap of 9.06 eV, with the Fermi level about 6.0 eV above the gap's lower edge.", "In r²SCAN+U it is a half-metal too.", "The remaining notes are on the crystal's structure and ground state.", "The crystal's relaxation moved far from the starting structure.", "The magnetic order is undecided, since the lowest states are too close to rank with confidence.", "The crystal comes out as a metal with its U, which suits insulators: a U favours moments, and an order of charges or orbitals that would open a gap can be missed.", "Spin–orbit coupling takes the ground state's density of states at the Fermi level from 0.16 to 0.32 per eV per atom."], "on_the_method": {"known_error": "In our tests HSE06 and r²SCAN disagreed on which magnets are half-metals, as on Co₂MnSi and Co₂FeSi, and we have no test of one spin's gap against measurement."}}, "run_times": {"this_property": ["HSE06 single point with band energies, with its SCF unconverged (18 atoms, 4×4×4 k-mesh, bands at 1 k-point, spin-polarised): 96 s on 16 vCPUs (Intel Xeon).", "HSE06 single point with band energies (18 atoms, 4×4×4 k-mesh, bands at 1 k-point, spin-polarised): 4.4 min on 16 vCPUs (Intel Xeon).", "HSE06 single point with band energies (18 atoms, 4×4×4 k-mesh, bands at 1 k-point, spin-polarised): 2.2 min on 32 vCPUs (Intel Xeon).", "PBEsol+U single point, 3 runs (18 atoms, 2×2×2 k-mesh, spin-polarised): 16 to 28 s each on 4 vCPUs (Intel Xeon), summing to 64 s.", "PBEsol+U search for the lowest filling of the orbitals (18 atoms, 2×2×2 k-mesh, spin-polarised, light settings): 63 s on 4 vCPUs (Intel Xeon).", "Together these used 2.9 vCPU-hours."]}}